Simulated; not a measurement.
{"fragment": "Ir(CH2CHCH2)2(CH2CCH2)", "formula": "IrC9H14", "face": "Ir(211)", "about": "Part of a network of reactions for the thermal atomic layer deposition of Ir on itself. The slab was cut from the crystal at rev-vdW-DF2's lattice (a = 3.859 Å), and is 8.5 Å thick, with its lowest 50% of atoms held. It has (111) terraces three atoms wide, between (100) steps. In rev-vdW-DF2's tests of this slab with Cl, CO and an adatom, a finer k-mesh than the energies' moved an energy of adsorption by up to 0.008 eV (0.4%), a wider cell (where the site was the same) by 0.009 eV (0.5%), and more held layers by 0.02 eV (1.2%), where the percentages are of those energies' mean size.", "method": "Plane-wave PAW DFT. rev-vdW-DF2 made the structures and vibrations, from starts that learned potentials proposed, and r²SCAN+rVV10, optB88-vdW and RPBE are single points on those structures. optB88-vdW is close kin to rev-vdW-DF2, so their agreement shows little, and RPBE has no dispersion, so it binds large fragments too weakly. A star marks what is adsorbed. Each fragment is alone in its cell on a clean face, where a film that grows is crowded and rough. Energies are electronic, with no zero-point energy unless they say so. The slab is Ir120, with its lowest 60 atoms held, in a cell of 1.82 nm² by 25 Å, with a dipole correction. Its k-mesh is 2×2 shifted for structures and 2×2 shifted for energies, which are extrapolated from a Gaussian smearing of 0.2 eV. Each energy had a search for lower electronic states. rev-vdW-DF2's also tested for a magnet, and the other methods have spin only where it found one. Free molecules and solids were relaxed in rev-vdW-DF2 too, in cells and meshes of their own, and each method has one cutoff for them and the slab. Atoms count as bonded within 1.22 times the sum of their covalent radii plus 0.1 Å, and hollows of different stacking aren't told apart. Wavenumbers are with the slab held still, so by the reduced mass the stretch of a bond to one of its atoms is too low, by up to about half where that atom is much the lighter.", "search": "The learned potential PET-MAD relaxed 112 starts, which were made by docking it at random sites. It then tried 96 changes to the lowest. Another learned potential relaxed 144 more starts. DFT relaxed 3 of the proposed structures.", "known_errors": ["Against 9 binding energies of H, O and small molecules on Ru, Rh and Ir, derived from measurements, the mean absolute error was 0.33 eV (29% of the mean size) in rev-vdW-DF2, 0.49 (43%) in r²SCAN+rVV10, 0.33 (29%) in optB88-vdW and 0.29 (25%) in RPBE. In rev-vdW-DF2, all of them were too strong. RPBE's error is mostly that of NH₃ and two alkanes, which it binds too weakly or not at all. In rev-vdW-DF2, 7 differences between them of over 0.2 eV (0.61 on average) were 25% off, and 100% had the right sign. So rev-vdW-DF2 missed our pass mark (0.2 eV and 25%, with differences under 50% off and 85% right in sign). Trends between faces are barely tested. No measured case had a halogen, a precursor or a large ligand, or was on Mo or a compound.", "In all 26 whole reactions that were checked against tabulated enthalpies (of metal halides, carbonyls and RuO₄), all four methods put the way from the gaseous precursor to the film too far uphill, by a mean 1.6 to 1.9 eV a molecule (47% to 57% of the mean size). Their spread doesn't show this error, and how it's shared among the steps is unknown.", "A random 75 early fragments were searched again, about three times as hard and from another seed. In rev-vdW-DF2 that found a state over 0.1 eV lower (3% of a mean formation energy) in 6 of them, by at most 0.8 eV. The larger ones among them had had about 50 to 65 starts on PET-MAD, where later ones have 112."], "first_starts_that_became_something_else_on_PET-MAD": {"Ir(CH2CHCH2)(CH2CCH2)2* + H*": 3, "Ir(CH2CHCH2)2* + CH2CCH2*": 2, "Ir(CH2CHCH2)(CH2CCH2)* + CH2CHCH2*": 2, "Ir(CH2CHCH2)(CH2CCH2)(CH2CHCH)* + H*": 1, "others": 7}, "formation_energy_eV": {"reaction": "Ir(solid) + 9 CH4(g) → Ir(CH2CHCH2)2(CH2CCH2)* + 11 H2(g)", "rev-vdW-DF2": 5.15, "r²SCAN+rVV10": 5.58, "optB88-vdW": 5.27, "RPBE": 8.73, "range": "3.58 eV, 58% of their mean size (0.43 eV without RPBE)", "signs": "agree"}, "in_rev-vdW-DF2": {"bonded": "Ir to 5 Ir; C to 1 Ir (×5); C to 2 Ir", "bonds_to_the_slab_Å": {"Ir1–Ir(s)": [2.65, 2.69, 2.7, 2.77, 2.85], "C5–Ir(s)": [2.2], "C7–Ir(s)": [2.1], "C10–Ir(s)": [2.11], "C13–Ir(s)": [2.16], "C18–Ir(s)": [2.09], "C21–Ir(s)": [2.11, 2.17]}, "own_bonds_Å": {"Ir1–C2": 2.11, "C2–C5": 1.49, "C5–C7": 1.48, "C10–C13": 1.49, "Ir1–C15": 2.17, "C13–C15": 1.48, "C18–C21": 1.48, "Ir1–C22": 2.22, "C21–C22": 1.47}, "bader_charge_e": -0.4, "bader_charges_e": {"Ir1": 0.31, "C2": -0.09, "C5": -0.09, "C7": -0.13, "C10": -0.13, "C13": -0.09, "C15": -0.09, "C18": -0.14, "C21": -0.21, "C22": -0.09}, "work_function_eV": {"clean": 5.53, "with_it": 4.79}, "d_band_centre_of_the_bonded_atoms_when_clean_eV": -2.02, "largest_move_of_a_slab_atom_Å": 0.13, "wavenumbers_cm-1": "79 95 104 110 132 144 162 185 195 207 222 278 341 346 348 393 405 422 451 484 490 543 567 573 608 616 639 680 713 741 828 844 901 904 905 946 958 977 982 1007 1015 1022 1049 1076 1088 1104 1120 1158 1168 1184 1280 1293 1363 1371 1375 1381 1386 1403 2888 2901 2909 2918 2919 2932 2941 2952 2953 2954 2996 2998 3006 3016", "poses_and_their_eV_above_it_on_the_structures_mesh": [["Ir to 5 Ir; C to 1 Ir (×5); C to 2 Ir", 0.0], ["Ir to 5 Ir; C to 1 Ir (×7)", 0.39]], "structure_Å": "Ir1 0.00 0.00 0.94; C2 -0.40 1.71 2.12; H3 -0.12 1.47 3.16; H4 0.24 2.52 1.74; C5 -1.85 2.04 1.98; H6 -2.51 1.43 2.62; C7 -2.25 3.47 1.93; H8 -3.08 3.73 2.60; H9 -1.41 4.18 2.03; C10 -1.02 -3.59 1.99; H11 0.07 -3.64 2.13; H12 -1.53 -4.35 2.62; C13 -1.59 -2.22 2.13; H14 -2.63 -2.22 2.47; C15 -0.76 -1.11 2.64; H16 -1.35 -0.40 3.24; H17 0.10 -1.46 3.24; C18 3.42 1.67 1.89; H19 2.64 2.26 2.39; H20 4.32 1.60 2.53; C21 2.96 0.36 1.37; C22 1.89 -0.39 2.04; H23 1.74 -0.08 3.09; H24 1.96 -1.48 1.94; Ir(s) -0.25 1.53 -1.35; Ir(s) 0.29 -1.18 -1.41; Ir(s) 2.12 0.65 -0.61; Ir(s) -2.49 1.11 0.10; Ir(s) -1.95 -1.64 0.08; Ir(s) -3.11 3.73 0.03; Ir(s) -1.48 -4.28 0.05; Ir(s) 4.04 2.45 0.05; Ir(s) 4.49 -0.31 0.08"}, "run_times": ["a search for a fragment's poses with the learned potential PET-MAD (144 atoms): 1,935 s on 16 vCPUs (Intel Xeon).", "relaxations with a learned potential, and not DFT (144 atoms): 59 s on one shared H100.", "rev-vdW-DF2 relaxation of a slab, 4 runs (120 to 144 atoms): 117 to 1,651 s each on 16 vCPUs (AMD EPYC, Intel Xeon).", "rev-vdW-DF2 single point on a slab, with a search for lower electronic states, 3 runs (120 to 144 atoms): 74 to 745 s each on 16 vCPUs (AMD EPYC).", "r²SCAN+rVV10 single point on a slab, with a search for lower electronic states, 2 runs (120 to 144 atoms): 294 to 351 s each on 16 vCPUs (AMD EPYC).", "optB88-vdW single point on a slab, with a search for lower electronic states, 2 runs (120 to 144 atoms): 106 to 107 s each on 16 vCPUs (AMD EPYC).", "RPBE single point on a slab, with a search for lower electronic states, 2 runs (120 to 144 atoms): 81 to 149 s each on 16 vCPUs (AMD EPYC, Intel Xeon).", "rev-vdW-DF2 force constants of an adsorbate by finite differences in the DFT code, 4 runs (144 atoms): 1,513 to 4,123 s each on 16 vCPUs (AMD EPYC, Intel Xeon)."]}